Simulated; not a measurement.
{"formula": "WN2", "space_group": "P6_422", "property": "lattice thermal conductivity", "of": {"temperature_K": 600}, "method": {"name": "the phonons' Boltzmann equation by relaxation times, with three-phonon and isotope scattering, and wave-like tunnelling between branches, on forces from r²SCAN", "program": "The DFT code and phono3py 4.13, with our own scripts for the force constants", "known_error": "In our tests near 300 K, some in PBEsol, crystals that were too anharmonic for this method or had imaginary modes came out at 0.3 to 4 times the measured value."}, "notes": ["The values leave out spin–orbit coupling.", "The remaining notes are on the crystal's structure and ground state.", "The gap in r²SCAN is typically 20 to 30% too narrow, by our tests."], "caution": "Some of these results are doubtful; see the notes after them.", "values": {"conductivity_W_per_m_K": null}, "structure": {"cell": {"a": 5.807, "c": 6.391}, "sites": [["W", "3c", 0.5, 0, 0], ["N", "6j", 0.2112, 0.4224, 0.5]], "relaxed_in": "r²SCAN", "starting_structure": "a calculated one from the Materials Project"}, "ground_state": {"method": "r²SCAN", "program": "dft", "energy_above_hull_meV_per_atom": 173, "magnetic_order": "none"}, "notes_on_the_results": {"notes": ["The conductivity isn't settled, since the fitted force constants give imaginary phonons, among them one of 18i cm⁻¹ at A (in the Brillouin zone of P6_422), moving the atoms mostly perpendicular to c, with 79% of its kinetic energy on W and 21% on N, so the crystal may be unstable at 0 K in this method, though the error from the fit or the k-points can be as large in a soft mode.", "With the imaginary modes simply left out, phono3py gives 1.3 W/(m K) at 600 K, as a mean over directions. That is by relaxation times and tunnelling, and without four-phonon scattering. It may be far off, and counts as no value. In our test in DFT, five real crystals with modes of up to 110i cm⁻¹ came out at 0.3 to 1.9 times their measured conductivities.", "Its harmonic spectrum, by frozen waves, leaves it unsettled whether any mode is imaginary.", "The remaining notes are on the crystal's structure and ground state.", "Another structure of this formula, one from the Materials Project in space group P6_3/mmc, lies 66 meV per atom below the crystal."]}, "run_times": {"this_property": ["Drawing of randomly displaced supercells: 1 s on 4 vCPUs (Intel Xeon).", "r²SCAN single point, 70 runs: from 5 s (27 atoms, 2×2×2 k-mesh) to 76 s (36 atoms, 9 k-points) on 4 vCPUs, summing to 25 min.", "r²SCAN single point, 33 runs: from 6 s to 27 s (both of those: 45 atoms, 2×2×2 k-mesh) on 16 vCPUs, summing to 6.0 min.", "r²SCAN single point (45 atoms, 2×2×2 k-mesh): 3 s on one H100 GPU.", "r²SCAN DFPT permittivity and Born charges with their ground state (9 atoms, 135 k-points, 600-point k-mesh for the density and further k-points of its own for the field's response): 53 s on 4 vCPUs (AMD EPYC 9R45).", "phono3py, harmonic phonons, after a fit of force constants to given forces (9 atoms, 1,089 q-points): 22 s on 16 vCPUs (AMD EPYC).", "phono3py, phonon Boltzmann transport by relaxation times with three-phonon scattering, after a fit of force constants to given forces (9 atoms, 1,089 q-points): 83 s on 16 vCPUs (AMD EPYC).", "Together these used 3.8 vCPU-hours and 3 s of an H100."]}}